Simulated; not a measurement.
{"formula": "Li2YInS4", "space_group": "P2/m", "property": "spin–orbit splittings at the band edges", "method": {"name": "r²SCAN with spin–orbit coupling", "program": "dft", "known_error": "In our tests on 11 semiconductors with no atom heavier than tellurium, r²SCAN's split-off energies were typically 5% under the measured ones (in Carrier and Wei, arXiv:cond-mat/0403409), while its gaps are usually too narrow, and its spin splittings have had only one test against measurement (Sakano et al., arXiv:1205.3005)."}, "notes": ["The bands, and so the gap, were made self-consistent with spin–orbit coupling, with no atom moved.", "The crystal has an inversion, which with time reversal keeps every level twofold, so no band's spins are split.", "Coordinates of k are in the reciprocal axes of the conventional cell.", "The remaining notes are on the crystal's structure and ground state.", "The gap in r²SCAN is typically 20 to 30% too narrow, by our tests."], "values": {"r²SCAN_gap_without_the_coupling_eV": 1.77, "r²SCAN_gap_with_the_coupling_eV": 1.76, "valence_top_at": "near k = (0.01, 0.11, −0.01)", "conduction_bottom_at": "zone-boundary point k = (0.5, 0.5, −0.5)", "valence_spin_splitting_meV": 0, "valence_spin_splitting_coefficient_α_eV_Å": 0, "conduction_spin_splitting_meV": 0, "conduction_spin_splitting_coefficient_α_eV_Å": 0}, "structure": {"cell": {"a": 6.586, "b": 3.831, "c": 6.604, "beta": 109.58}, "sites": [["Li", "1a", 0, 0, 0], ["Li", "1f", 0, 0.5, 0.5], ["Y", "1e", 0.5, 0.5, 0], ["In", "1g", 0.5, 0, 0.5], ["S", "2m", 0.248, 0, 0.7462], ["S", "2n", 0.2558, 0.5, 0.2636]], "relaxed_in": "r²SCAN", "starting_structure": "a calculated one from the Alexandria database"}, "ground_state": {"method": "r²SCAN", "program": "dft", "energy_above_hull_meV_per_atom": 43, "magnetic_order": "none"}, "notes_on_the_results": {"notes": ["Without the coupling, neither edge is a threefold level that lies clear of the other bands, so no split-off energy is given."]}, "run_times": {"this_property": ["r²SCAN+SOC single point with band energies (8 atoms, 54 k-points, with a search for the band edges over many further k-points): 14 s on 16 vCPUs (Intel Xeon)."]}}